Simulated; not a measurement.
{"formula": "PdSe8Cl2", "space_group": "Pbca", "property": "effective masses", "method": {"name": "r²SCAN+rVV10 without spin–orbit coupling or phonons, as the bare bands' conductivity masses, averaged over each edge's carriers at 300 K", "program": "The DFT code and BoltzTraP2 26.3.1", "known_error": "In our tests against HSE06 with spin–orbit coupling, r²SCAN's mean masses were 8% off for the electrons of 12 semiconductors and 13% off for the holes of nine, which were mostly too light."}, "notes": ["The layers lie in the ac plane.", "A carrier's mass is the harmonic mean over directions.", "The distance to the next band is the least at one k-point, among the states within 0.1 eV of the edge.", "Spin–orbit coupling splits a degenerate valence top, and can make the holes' density-of-states mass lighter.", "Coordinates of k are in the reciprocal axes of the conventional cell.", "The remaining notes are on the crystal's structure and ground state.", "In our tests on compounds of Rh, Ir, Pd, Pt or Au with oxygen or a halogen, the gap in r²SCAN+rVV10 was typically 30 to 50% narrower than HSE06's, which may itself be too wide."], "values": {"electron_mass_mₑ": 1.3, "electron_masses_by_direction_mₑ": {"along b": 0.97, "along c": 1.1, "along a": 3.0}, "electron_mass_within_layers_mₑ": 1.6, "electron_density_of_states_mass_mₑ": 2.4, "effective_density_of_conduction_states_at_300_K_per_cm3": 9.4e+19, "conduction_bottom_at": "near k = (0, 0, 0.3)", "distance_to_the_next_conduction_band_eV": 0.0, "hole_mass_mₑ": 2.2, "hole_masses_by_direction_mₑ": {"along c": 1.8, "along a": 2.2, "along b": 2.6}, "hole_mass_within_layers_mₑ": 2.0, "hole_density_of_states_mass_mₑ": 4.0, "effective_density_of_valence_states_at_300_K_per_cm3": 2e+20, "valence_top_at": "zone-boundary point k = (0, 0.5, 0)", "distance_to_the_next_valence_band_eV": 0.0}, "structure": {"cell": {"a": 8.991, "b": 13.67, "c": 9.638}, "sites": [["Pd", "4a", 0, 0, 0], ["Se", "8c", 0.0881, 0.1257, 0.3802], ["Se", "8c", 0.0893, 0.2261, 0.1873], ["Se", "8c", 0.1226, 0.5267, 0.1558], ["Se", "8c", 0.2048, 0.1155, 0.0195], ["Cl", "8c", 0.1011, 0.6107, 0.6555]], "relaxed_in": "r²SCAN+rVV10", "starting_structure": "a calculated one from the Materials Project"}, "ground_state": {"method": "r²SCAN+rVV10", "program": "dft", "energy_above_hull_meV_per_atom": 0, "magnetic_order": "none"}, "notes_on_the_results": {"notes": ["Two bands meet at the valence top, to within 5 meV."]}, "run_times": {"this_property": ["r²SCAN+rVV10 single point with band energies, 7 runs (44 atoms, 8 k-points): from 10 s (bands at 2 k-points) to 4.2 min (bands at 320 k-points) on 16 vCPUs, summing to 14 min.", "BoltzTraP2, band interpolation and Boltzmann transport (44 atoms, 17 bands, 588 irreducible k-points): 16 s on 4 vCPUs (AMD EPYC).", "Together these used 3.8 vCPU-hours."]}}